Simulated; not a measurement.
{"title": "Diffusion of Pd through TiAl₃, by Al vacancies", "series": ["Guests in TiAl₃, on the Al site", "Pd in intermetallic compounds, on a host atom's site"], "method": "Plane-wave PAW DFT in our DFT code, in a neutral periodic cell of the ideal crystal, of fixed size, at 0 K, with no zero-point energy or spin–orbit coupling. The learned potential PET-MAD-S 1.6 proposed starting structures, and gives none of the values. r²SCAN relaxed them with quicker settings: a 2×2×2 k-mesh, a smearing of 0.2 eV, coarser grids, larger cores for a host's late metals, and plane waves that fade out around 390 eV. r²SCAN's energies are single points at those structures, on a 6×6×5 mesh (interpolated from a coarser one) with that cutoff at 390 eV and a search for lower electronic and magnetic states, and are extrapolated from a smearing of 0.1 eV to none. PBEsol, RPBE and optB86b-vdW gave single points on the coarse mesh, with spin only where r²SCAN has moments and with those structures stretched to each one's own lattice, and take r²SCAN's correction for the mesh.", "search": "The potential found 23 forms and tried 95 paths between them. r²SCAN then made 24 relaxations, screened the saddles that could matter by single points, and made 16 climbing-image elastic bands, from bent starts. No saddle's vibrations were calculated. The search allows one vacancy, within 5.2 Å of the guest, and at most one host atom on a wrong site, so it leaves out clusters of vacancies. This is diffusion through the perfect lattice, while in a real film grain boundaries are often much faster.", "definitions": "The migration barrier is the highest saddle of the lowest path found on which the guest can travel without end, over the defect's lowest form. The pair has to travel as a whole, so the vacancy must also get round the guest, or leave it and come back. A binding energy is positive where the two attract. The activation energies are the highest saddle over the lone guest on its site, with and without the cost of making the vacancy, and hold at low temperature while few guests are paired. But where a vacancy costs less than the binding energy, most guests on these sites are paired in equilibrium, so the one with equilibrium vacancies counts from the pair, and equals the migration barrier. Clusters aren't allowed for. A guest that prefers another sort of site has to pay that difference too. A removed host atom goes to a reservoir at either of two limits. Each is where the host meets that pure element (hexagonal close-packed Ti; face-centred cubic Al) or, if that comes first, where the other element's vacancies cost nothing. Each method has its own limits, which are named as in r²SCAN. These are outer bounds, which ignore antisites, the host's other compounds and any that the guest would form. A relaxation volume is by how much the defect would swell the crystal at a fixed shape (which the bulk modulus also assumes), and directions are on the conventional cell's three axes.", "known_errors": "Against measurements, the main method's activation energies with equilibrium vacancies, taken at a pure element's chemical potential or midway between the two and not at these records' narrower limits, were 51% off on average (2.25 eV, and at worst 101% too high, for Mo in MoSi₂) for 10 cases in TiC, ZrC, NbC, NiAl, MoSi₂, TiSi₂, CoSi₂ and TiN, and 9 were too high. That misses our mark for the values. The other functionals erred alike. The cell's size and the search's limits explain a part. The rest, which wasn't tested, is probably that real samples are off stoichiometry, and diffuse by clusters of defects or along boundaries. So diffusion in a real film may be many decades faster. The barrier wasn't checked apart from the other terms. In tests, a final mesh 1.6 times as dense moved 9 barriers by 0.01 eV on average (0.4% of their size, and 0.03 eV at most), and 21 vacancies' formation energies by 0.03 eV on average (1.4% of their size, and 0.13 eV at most). Cells of twice the size moved 14 barriers by 0.09 eV on average (3.0% of their size, and 0.39 eV at most), and 12 vacancies' formation energies by 0.07 eV on average (2.3% of their size, and 0.29 eV at most). VASP in our DFT code's place moved 7 barriers by 0.01 eV on average (0.3% of their size, and 0.02 eV at most), and 4 vacancies' formation energies by 0.01 eV on average (0.3% of their size, and 0.02 eV at most). The search can miss a lower path or form. Of 53 routes that a test searched again, twice as hard and with other potentials, 4 ended with a saddle or a resting form over 0.1 eV lower, and 2 with one that much higher, by up to 23% of the barrier. Binding energies are less sure in proportion. The denser mesh moved 7 of them by 0.03 eV on average (9% of their size, and 0.06 eV at most), and the larger cells moved 10 by 0.04 eV (10%, and 0.14 eV at most).", "doubts": ["Some of these results are doubtful; see the notes after them."], "host": {"name": "TiAl₃", "structure": "TiAl₃ type", "space_group": "I4/mmm (139)", "r²SCAN lattice constants, Å": [3.825, 3.825, 8.56], "r²SCAN bulk modulus, GPa": 115, "supercell": "108 sites, at least 11.48 Å from their images", "formation energy, eV per atom": {"r²SCAN": -0.44, "PBEsol": -0.4, "RPBE": -0.39, "optB86b-vdW": -0.4}, "r²SCAN mean Bader charges, e": {"Ti": 0.9, "Al": -0.3}, "r²SCAN chemical potentials, in eV from the pure elements'": {"Ti-rich": {"Ti": 0.0, "Al": -0.58}, "Al-rich": {"Ti": -1.74, "Al": 0.0}}}, "values": {"migration barrier, eV": {"r²SCAN": 1.46, "PBEsol": 1.38, "RPBE": 1.28, "optB86b-vdW": 1.32}, "vacancy's formation energy, eV": {"against pure Al": {"r²SCAN": 2.55, "PBEsol": 2.56, "RPBE": 2.28, "optB86b-vdW": 2.44}, "Ti-rich": {"r²SCAN": 1.97, "PBEsol": 2.02, "RPBE": 1.76, "optB86b-vdW": 1.9}, "Al-rich": {"r²SCAN": 2.55, "PBEsol": 2.56, "RPBE": 2.28, "optB86b-vdW": 2.44}}, "activation energy with equilibrium vacancies, eV": {"Ti-rich": {"r²SCAN": 3.04, "PBEsol": 3.01, "RPBE": 2.72, "optB86b-vdW": 2.82}, "Al-rich": {"r²SCAN": 3.62, "PBEsol": 3.55, "RPBE": 3.24, "optB86b-vdW": 3.36}}, "binding energy of the lowest pair, eV": {"r²SCAN": 0.38, "PBEsol": 0.39, "RPBE": 0.31, "optB86b-vdW": 0.4}, "activation energy at a fixed concentration of vacancies, eV": {"r²SCAN": 1.07, "PBEsol": 0.99, "RPBE": 0.96, "optB86b-vdW": 0.92}, "the path's highest hop that moves the guest": {"in which": "the guest moves 2.74 Å", "its top over the lowest pair, eV": {"r²SCAN": 1.46, "PBEsol": 1.38, "RPBE": 1.28, "optB86b-vdW": 1.32}}, "directions": "That barrier is for travel within the (0 0 1) plane or any equivalent. A vacancy that goes further than 5.2 Å from the guest wasn't tried, and might open more directions at that barrier.", "migration barrier in all three dimensions (an upper bound), eV": {"r²SCAN": 1.65, "PBEsol": 1.57, "RPBE": 1.42, "optB86b-vdW": 1.48}, "agreement": "r²SCAN, PBEsol, RPBE and optB86b-vdW put the migration barrier from 1.28 to 1.46 eV, a spread of 12% of r²SCAN's value."}, "rates": {"about": "Each is log₁₀ of a rate in s⁻¹, as ν exp(−E/kT) with that functional's energy. ν is 2.3 THz, the frequency in a sine-shaped well of the limiting hop's r²SCAN height, length and mass. That leaves out the entropy and the number of equivalent hops, which can add two or more decades, and an error of 0.1 eV is 0.75 decades at 400 °C.", "one pair's passages over the highest saddle": {"100 °C": {"r²SCAN": -7.3, "PBEsol": -6.3, "RPBE": -4.9, "optB86b-vdW": -5.5}, "400 °C": {"r²SCAN": 1.5, "PBEsol": 2.0, "RPBE": 2.8, "optB86b-vdW": 2.5}, "800 °C": {"r²SCAN": 5.5, "PBEsol": 5.9, "RPBE": 6.4, "optB86b-vdW": 6.2}}}, "the lowest form, in r²SCAN": {"form": "The guest is on a site of Al, 0.04 Å from its centre. Empty or shared site: Ti (2.9 Å from the guest). An atom of Ti (2.8 Å from the guest) stands on a site of Al.", "guest's nearest atoms' distances, Å": {"Al": [2.64, 2.65, 2.66, 2.67, 2.67, 2.75, 2.79], "Ti": [2.81, 2.88, 2.93, 2.96]}, "guest's Bader charge, e": -2.3, "guest's Bader volume, Å³": 26.2, "guest's moment, μB": 0.02, "relaxation volume, Å³": -3.3, "atoms around the guest (x y z from it, Å)": "Al -1.85 1.88 -0.02; Al 1.89 1.85 0.06; Al -1.84 -1.92 -0.04; Al 1.89 -1.89 0.02; Al -0.12 -1.70 2.05; Al -1.83 -0.02 -2.05; Al 1.90 -0.02 -2.05; Ti -0.10 1.74 2.20; Ti 0.04 1.94 -2.14; Ti 0.03 -1.98 -2.16; Ti 2.02 -0.04 2.17"}, "the highest saddle, in r²SCAN": {"on a hop in which": "the guest moves 2.74 Å", "guest's nearest atoms' distances, Å": {"Al": [2.58, 2.59, 2.91, 2.91, 2.92, 2.92], "Ti": [2.65, 2.65]}, "guest's Bader charge, e": -1.47, "guest's Bader volume, Å³": 25.4, "guest's moment, μB": 0.0, "relaxation volume, Å³": -3.4, "atoms around the guest (x y z from it, Å)": "Al 0.94 -0.94 -2.21; Al -0.94 0.94 2.22; Ti -1.00 1.01 -2.23; Ti 1.00 -1.00 2.25; Al 0.89 -2.77 0.01; Al 2.77 -0.89 0.01; Al -2.78 0.90 0.00; Al -0.89 2.78 0.00"}, "path": {"about": "Energies here are r²SCAN's with the quicker settings, over form A, which is the lowest with the final ones. These hops can be repeated without end, and each round advances the guest by 1.91 Å along [1 0 0] on average.", "forms": {"A": {"energy, eV": 0.0, "form": "The guest is on a site of Al, 0.04 Å from its centre. Empty or shared site: Ti (2.9 Å from the guest). An atom of Ti (2.8 Å from the guest) stands on a site of Al."}, "B": {"energy, eV": 0.27, "form": "The guest is on a site of Al, 0.03 Å from its centre. Empty site: Al (2.9 Å from the guest)."}, "C": {"energy, eV": 0.53, "form": "The guest is on a site of Al, 0.02 Å from its centre. Empty site: Al (2.7 Å from the guest)."}}, "hops": [{"from": "A", "to": "B", "in which": "an atom of Ti moves 2.5 Å", "top, eV": 1.28}, {"from": "B", "to": "C", "in which": "an atom of Al moves 2.71 Å", "top, eV": 1.35}, {"from": "C", "to": "C", "in which": "the guest moves 2.74 Å", "top, eV": 1.43}, {"from": "C", "to": "B", "in which": "an atom of Al moves 2.71 Å", "top, eV": 1.35}, {"from": "B", "to": "A", "in which": "an atom of Ti moves 2.5 Å", "top, eV": 1.28}]}, "notes_on_the_results": {"doubts": ["The host's atoms are arranged otherwise in the lowest pair than round the lone vacancy. The other methods take r²SCAN's choice for each, which may itself make their binding energies differ."]}, "run_times": ["r²SCAN relaxation of the perfect supercell, in our DFT code (108 atoms): 36 s on 16 vCPUs (AMD EPYC).", "r²SCAN single points at the full cutoff, on the fine mesh with a search for lower electronic states, and on the coarse mesh, in our DFT code, 12 runs (107 to 108 atoms): 417 to 1,531 s each on 16 vCPUs (AMD EPYC, Intel Xeon).", "single points in PBEsol, RPBE, optB86b-vdW, in our DFT code, 4 runs (107 to 108 atoms): 55 to 2,130 s each on 8 vCPUs (AMD EPYC).", "relaxations of a reference crystal or molecule in each functional, in our DFT code, 8 runs (1 to 4 atoms): 5 to 43 s each on 8 vCPUs (AMD EPYC, Intel Xeon).", "a search for forms and paths with the learned potential PET-MAD-S 1.6, which only proposes structures (107 atoms): 1,482 s on 8 vCPUs (AMD EPYC).", "a stretch of the search for the lowest path, which is many r²SCAN relaxations and elastic bands, in our DFT code, 4 runs (107 atoms): 237 to 3,153 s each on 16 vCPUs (AMD EPYC, Intel Xeon).", "a search for single sites' forms with the learned potential PET-MAD-S 1.6, which only proposes structures, 2 runs (107 to 108 atoms): 127 to 367 s each on 4 vCPUs (AMD EPYC, Intel Xeon).", "r²SCAN relaxations of one site, in our DFT code, 2 runs (107 to 108 atoms): 116 to 139 s each on 8 vCPUs (AMD EPYC)."]}